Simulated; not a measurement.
{"formula": "Co3O4", "space_group": "Fd-3m", "property": "the optical frequencies, with the atoms that move in each", "method": {"name": "lattice dynamics at Γ, starting from the crystal as relaxed in PBE+U (U = 3.32 eV on Co)", "program": "our DFT code", "run_in": "PBE+U", "as_run": ["Our DFT code calculated the vibrations at Γ by perturbation theory in PBE+U, for the relaxed crystal, in its magnetic order and averaged over that order's domains."], "in_general": "The harmonic frequencies at the zone centre of the primitive cell are calculated in the ground state's own method and magnetic order, for a metal or an insulator. They leave out the longitudinal shift, anharmonicity and the rest of the zone, so they can't show that a crystal is stable. Against 15 or more crystals' measurements, r²SCAN's and HSE06's highest frequency was typically 2 or 3% off, more if soft. Our DFT code gives the force constants, or VASP the forces on displaced atoms, from which our own scripts take them. The scripts impose the crystal's symmetry and the acoustic sum rule, and find the modes."}, "values": {"lowest_optical_vibration_at_Γ_in_cm⁻¹": 192, "highest_vibration_at_Γ_without_the_longitudinal_shift_in_cm⁻¹": 675}, "structure": {"origin_choice": 2, "cell": {"a": 8.163}, "sites": [["Co", "8a", 0.125, 0.125, 0.125], ["Co", "16d", 0.5, 0.5, 0.5], ["O", "32e", 0.2641, 0.2641, 0.2641]], "relaxed_in": "PBE+U (U = 3.32 eV on Co)", "starting_structure": "a measured one from the Crystallography Open Database"}, "notes_on_the_results": {"notes": ["Our DFT code calculated the vibrations at Γ by perturbation theory in PBE+U, for the relaxed crystal, in its magnetic order and averaged over that order's domains.", "Optical vibrations at Γ in cm⁻¹, each with the element that has the largest share of its kinetic energy: 192 (×3, 93% Co), 215 (×3, 89% Co), 237 (×3, 77% Co), 352 (×2, 98% Co), 380 (×3, 92% Co), 446 (×3, 100% O), 457 (100% Co), 478 (×2, 100% O), 507 (×2, 98% O), 510 (×3, 77% O), 511 (×3, 96% O), 548 (×3, 71% O), 598 (×3, 97% O), 636 (×3, 84% O), 657 (100% O), 675 (100% O). In a polar crystal these are the transverse frequencies.", "Each element's frequency in cm⁻¹, if one of its atoms moved in every primitive cell, all in step, with the other atoms held, as a root mean square over sites and directions: Co 326 and O 524. The root mean square of all the frequencies at Γ, with the three acoustic ones as zero, is 450 cm⁻¹."]}, "run_times": {"this_calculation": ["Our DFT code, PBE+U DFPT Γ-point phonons with their ground state (28 atoms, 64 k-points, spin-polarised): 41 min on 16 vCPUs (AMD EPYC)."]}}